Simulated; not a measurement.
{"formula": "Ti4Mo2C3S3", "space_group": "C2/c", "property": "relaxed structure and formation energy", "method": {"name": "r²SCAN", "program": "dft", "known_error": "On compounds other than oxides and halides in our tests, it missed measured formation enthalpies by 0.06 eV per atom and volumes by 1.6% on average. Its competing phases and elements may have used any of our builds. Put on one zero, their energies agreed within 0.13 meV per atom in nine of ten, but about one magnetic run in fifty ended in another state."}, "notes": ["A learned potential took the relaxation's first steps, and DFT finished it. No distortion of lower symmetry was looked for, except any that an order of spins or orbitals brings, so the crystal may be unstable against one.", "The hull is built from a list of measured and predicted phases of these elements, in the same method. Most of those were relaxed by a learned potential and then loosely by DFT, which in a few left the potential's cell as it was.", "In our tests the cohesive energies of 22 transition metals missed by 0.4 eV per atom on average, and a compound carries its elements' errors in proportion.", "The states at the Fermi level are averaged over about 0.1 eV.", "A label such as Ti1 counts that element's sites, in the structure's order.", "Our list of phases has no other structure of this formula, so none was compared."], "structure": {"cell": {"a": 9.723, "b": 5.619, "c": 11.527, "beta": 106.21}, "sites": [["Ti", "8f", 0.1154, 0.0888, 0.0979], ["Ti", "8f", 0.2199, 0.0802, 0.4023], ["Mo", "8f", 0.0516, 0.4188, 0.911], ["C", "4c", 0.25, 0.25, 0], ["C", "8f", 0.0873, 0.2393, 0.5001], ["S", "4e", 0, 0.9128, 0.25], ["S", "8f", 0.165, 0.4181, 0.2501]], "relaxed_in": "r²SCAN", "before_relaxation": {"source": "a calculated one from the Open Quantum Materials Database", "space_group": "C2/c", "cell": {"a": 9.693, "b": 5.598, "c": 11.631, "beta": 106.06}, "sites": [["Ti", "8f", 0.1159, 0.0841, 0.0989], ["Ti", "8f", 0.2173, 0.0828, 0.401], ["Mo", "8f", 0.0541, 0.4163, 0.9104], ["C", "4c", 0.25, 0.25, 0], ["C", "8f", 0.0857, 0.2437, 0.5001], ["S", "4e", 0, 0.9138, 0.25], ["S", "8f", 0.1652, 0.4184, 0.2499]]}}, "values": {"formation_energy_eV_per_atom": -1.072, "energy_above_hull_meV_per_atom": 31, "cohesive_energy_eV_per_atom": 6.21, "band_gap_eV": 0.0, "states_at_fermi_level_per_eV_per_atom": 0.32, "unenhanced_sommerfeld_coefficient_mJ_per_K2_per_mol_of_atoms": 0.75, "density_g_per_cm3": 5.66, "volume_Å3_per_atom": 12.6, "magnetic_order": "none", "dimensions_of_bonding": 3, "is_polar": false, "nearest_neighbours_Å": {"Ti–C": 2.13, "Mo–C": 2.14, "Ti–S": 2.5}, "neighbours": {"Ti1 and Ti2": "3 C at 2.13 to 2.15 Å, 3 S at 2.50 to 2.54 Å, 4 Mo (1 at 2.78 and 3 at 3.20 to 3.27 Å) and 6 Ti at 2.88 to 3.37 Å [TiC₃S₃ octahedron, angles 80 to 99°]", "Mo": "3 C (1 at 2.14 and 2 at 2.16 Å), 3 S (1 at 2.56 and 2 at 2.58 Å), 1 Mo at 2.68 Å and 8 Ti (2 at 2.78 and 6 at 3.20 to 3.27 Å) [MoC₃S₃ octahedron, angles 77 to 103°]", "C1": "2 Mo at 2.14 Å and 4 Ti at 2.15 Å", "C2": "4 Ti (1 at 2.13, 1 at 2.14 and 2 at 2.15 Å) and 2 Mo at 2.16 Å", "S1 and S2": "4 Ti at 2.50 to 2.54 Å and 2 Mo at 2.56 to 2.58 Å"}, "lowest_mixture_of_other_formulas": [{"formula": "Ti2CS", "space_group": "P6_3/mmc", "share_of_atoms": 0.636, "formation_energy_eV_per_atom": -1.427, "structure_is_from": "the Materials Project"}, {"formula": "Mo2C", "space_group": "Pbcn", "share_of_atoms": 0.136, "formation_energy_eV_per_atom": -0.132, "structure_is_from": "the Materials Project"}, {"formula": "MoS2", "space_group": "P6_3/mmc", "share_of_atoms": 0.136, "formation_energy_eV_per_atom": -0.977, "structure_is_from": "the Materials Project"}, {"formula": "TiMo2C3", "space_group": "P6_3/mmc", "share_of_atoms": 0.091, "formation_energy_eV_per_atom": -0.487, "structure_is_from": "our own calculations"}], "energy_above_that_mixture_meV_per_atom": 31}, "notes_on_the_results": {"notes": ["Through its 3 C and 3 S, each Ti shares a face with 1 Ti, edges with 5 Ti and 4 Mo, and corners with 5 Ti (Ti–C/S–Ti 134 to 180°) and 4 Mo. Through its 3 C and 3 S, Mo shares a face with 1 Mo, edges with 8 Ti and 1 Mo, and corners with 8 Ti and 1 Mo (Mo–C–Mo 180°).", "The formation energy is relative to ω-Ti (lower in r²SCAN than its usual form), bcc Mo, graphite and orthorhombic S₈.", "No lower state came from starting with parallel or opposed spins."]}, "run_times": {"relaxation_and_ground_state": ["The learned potential PET-MAD, first guess at the structure, which DFT may not use (24 atoms): 12 s on 4 vCPUs (AMD EPYC).", "r²SCAN single point (24 atoms, 32 k-points, spin-polarised): 43 s on 4 vCPUs (Intel Xeon).", "r²SCAN single point, 10 runs: from 6 s (24 atoms, 120 k-points, light settings) to 37 s (48 atoms, 60 k-points, spin-polarised, light settings) on 16 vCPUs, summing to 3.7 min.", "r²SCAN relaxation (24 atoms, 144 k-points, 7 steps): 25 s on 16 vCPUs (AMD EPYC).", "r²SCAN single point with band energies (24 atoms, 144 k-points, bands at 219 k-points): 31 s on 16 vCPUs (AMD EPYC).", "Together these used 78 vCPU-minutes."]}}